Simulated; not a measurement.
{"material": "amorphous SiO₂/largely crystalline HfO₂ with an oxide layer of 50% Ga and 50% Zr", "family": "dipole layers between amorphous silica and largely crystalline hafnia", "design": {"dopant": "Zr", "codopant": "Ga", "share": 50}, "added_cations_1e14_per_cm2": {"Ga": 3.63, "Zr": 3.63}, "method": "Learned potentials made this structure. NEP89 quenched the two films, and PET-MAD relaxed them, and then, with every mass set to 25 u, melted the middle of the stack at 5000 K, held it at 3200 K for 4.5 ps, cooled it to 1400 K in 9 ps and then to 100 K, and relaxed it. r²SCAN at 500 eV (PAW, Γ point, dipole correction) then relaxed it for up to 12 steps, towards 0.12 eV/Å. Atoms tagged 0 stayed where the potentials put them, and those tagged 2 moved as one body. The undoped stacks' and crystalline oxides' values were calculated beforehand in the DFT code, with the same PAW files. A threshold shift is the vacuum step of a blank, which is the same stack with a layer of HfO₂, less this stack's.", "check_against_measurements": "This method missed its check: for six elements, differences between mean shifts were 0.32 V off, where 0.25 was allowed and predicting no change gives 0.44. That supports a large change's direction, and not its size. The other quantities are unchecked. No measured shift was compared for Ga. No measured shift was compared for Zr.", "limits": "There is no silicon channel, gate metal or fixed charge, and the layer was put at the interface by hand. The potentials have no explicit long-range electrostatics. PET-MAD's energies favour large dipoles more than r²SCAN's do, so it probably exaggerates differences between layers. The slab's free faces can set its gap. The melt's height is fixed by an assumed volume for each oxide, which the added thickness mostly repeats.", "note": "This is one small glass. Its step scatters from glass to glass by 0.6 to 1.2 V, depending on the layer, so only the mean of many is a prediction. A state's shares are as the DFT code divides it among the atoms, and another division would give other shares.", "zero_of_the_shifts": "The blank only adds HfO₂ to HfO₂, which should shift nothing, yet its vacuum step lies 0.26 ± 0.05 V from that of the stack with no layer, for an unknown cause. So the zero of these shifts is unsure by about that much, and those from the blank were mostly more negative than the measured ones.", "threshold_shift_of_all_cells_V": {"mean": 0.006, "standard_error": 0.062, "cells": 125, "mean_from_the_stack_with_no_layer": 0.278}, "r2SCAN": {"vacuum_step_hafnia_less_silica_eV": -1.558, "slab_gap_eV": 4.126, "highest_filled_state_shares": {"O": 0.95, "Si": 0.0, "Hf": 0.03, "Zr": 0.01, "Ga": 0.0}, "lowest_empty_state_shares": {"O": 0.4, "Si": 0.0, "Hf": 0.36, "Zr": 0.22, "Ga": 0.02}, "threshold_shift_V": -0.001, "largest_force_left_eV_per_angstrom": 0.11, "dopants": {"Ga": {"effective_coordination_number": 3.94, "oxygen_bond_angstrom": 1.84, "share_of_its_oxygens_on_Si": 0.43, "share_of_its_oxygens_on_Hf": 0.57}, "Zr": {"effective_coordination_number": 5.4, "oxygen_bond_angstrom": 2.084, "share_of_its_oxygens_on_Si": 0.09, "share_of_its_oxygens_on_Hf": 0.86}}, "Si_O_Si_bridges": 42, "oxygens_on_one_Si": 12, "O_O_bonds": 0}, "structure_from_the_learned_potentials": {"cell_angstrom": [10.5, 10.5, 29.0], "elements": "O O Si O O O O Si Si O O Si O O O Si O O Si Si Si O O Si O O O Si O O Si Si O O O O O Si Si O O O Si Si O O Si O O Si O O O O O O O O O Si O Si Si O O O O Si Si O O Si O Hf O Hf O Hf Hf O O Hf Hf O O O O Hf O O O O O O O Hf O Hf O Hf O Hf O O Hf O O Hf O O O Hf O Hf O O O O O Hf O O O Hf O O O O Hf Hf O Hf Hf Hf O O O Hf O O O O O Hf O O O O O Zr O Ga O Zr Ga O Zr Ga O O O Zr O O O Ga", "tags": "0111010001010011100100100000110011000100101011101110101000011010111101111122111211212222112221121111121221112222222211111211121212211212222112221111111111111111111111", "positions_angstrom": [[2.293, 9.936, 7.266], [6.758, 0.181, 10.695], [3.916, 6.817, 11.263], [2.954, 5.584, 10.772], [10.026, 10.475, 7.471], [7.91, 9.582, 12.947], [7.614, 9.796, 6.162], [3.198, 8.731, 6.671], [0.568, 2.601, 8.739], [3.674, 4.134, 13.574], [9.346, 1.275, 5.374], [2.875, 9.719, 10.462], [1.461, 1.271, 8.747], [9.196, 4.045, 5.506], [6.301, 4.433, 20.151], [6.512, 5.986, 9.844], [8.772, 8.875, 10.475], [6.15, 9.936, 8.318], [1.002, 10.329, 8.165], [6.601, 3.735, 11.622], [3.392, 6.002, 7.548], [3.493, 7.612, 7.824], [8.024, 3.042, 11.485], [0.441, 7.893, 5.871], [5.853, 1.203, 6.356], [0.282, 7.858, 7.513], [1.754, 5.787, 7.614], [6.083, 5.442, 6.813], [6.644, 5.03, 12.615], [4.169, 0.081, 9.855], [0.398, 6.431, 8.323], [9.341, 2.633, 6.295], [6.247, 4.429, 10.2], [3.308, 2.96, 10.52], [2.081, 8.043, 5.599], [0.166, 2.857, 7.197], [4.703, 9.292, 6.19], [2.879, 4.294, 9.765], [6.062, 10.117, 6.701], [10.09, 9.16, 5.29], [4.25, 9.406, 18.046], [6.029, 2.026, 8.817], [3.999, 5.668, 14.131], [9.2, 10.286, 6.066], [8.0, 6.42, 10.32], [1.383, 3.927, 9.242], [2.458, 0.212, 13.48], [9.614, 5.577, 7.727], [10.235, 2.774, 12.745], [6.911, 5.189, 14.212], [9.942, 2.452, 9.903], [6.267, 6.156, 8.256], [1.482, 9.551, 9.588], [4.55, 5.86, 6.346], [2.642, 10.394, 11.915], [10.116, 6.56, 5.359], [7.469, 5.895, 6.04], [5.995, 3.833, 6.817], [8.076, 2.392, 7.274], [5.719, 0.495, 9.469], [3.25, 8.198, 10.835], [9.087, 5.544, 6.151], [9.428, 2.306, 11.429], [3.85, 4.76, 8.517], [9.022, 1.427, 15.137], [9.705, 7.276, 12.319], [5.385, 6.861, 10.6], [9.273, 7.332, 10.762], [6.465, 2.39, 7.299], [9.229, 0.683, 11.703], [0.06, 6.795, 9.862], [8.061, 10.017, 11.397], [8.016, 5.394, 18.416], [9.624, 1.954, 17.056], [4.572, 0.51, 21.701], [8.063, 1.772, 23.28], [2.626, 3.422, 16.209], [1.064, 5.746, 19.596], [5.921, 2.42, 17.343], [6.31, 2.923, 23.708], [7.858, 2.986, 17.405], [9.453, 10.455, 13.979], [9.81, 4.358, 22.177], [2.796, 1.731, 19.838], [4.571, 5.76, 21.695], [9.816, 0.481, 23.654], [1.06, 0.515, 21.696], [4.566, 7.019, 23.277], [9.294, 10.495, 17.526], [9.777, 4.62, 20.114], [9.819, 8.173, 23.706], [8.067, 8.488, 21.893], [4.568, 8.487, 21.888], [6.232, 9.776, 19.968], [9.175, 1.89, 19.27], [4.564, 1.772, 23.28], [2.846, 4.475, 19.994], [4.714, 5.592, 19.432], [4.85, 6.643, 17.756], [8.251, 6.726, 19.728], [6.457, 0.39, 17.44], [1.061, 1.773, 23.278], [10.449, 3.388, 15.901], [1.06, 3.239, 21.887], [1.063, 7.023, 23.273], [2.783, 9.794, 20.075], [0.106, 6.877, 16.279], [2.728, 3.09, 18.3], [6.32, 0.482, 23.651], [4.563, 3.234, 21.885], [2.813, 5.73, 23.639], [9.816, 9.61, 22.18], [8.059, 5.765, 21.696], [2.812, 4.353, 22.174], [8.061, 3.238, 21.889], [1.055, 5.763, 21.693], [2.798, 6.02, 15.128], [4.055, 1.42, 17.708], [10.253, 7.196, 19.091], [9.964, 8.518, 17.39], [6.262, 7.061, 19.795], [2.814, 8.17, 23.705], [6.373, 1.873, 19.419], [4.586, 0.583, 19.539], [1.293, 4.682, 17.95], [6.314, 5.73, 23.653], [4.685, 3.898, 18.127], [6.314, 8.172, 23.71], [9.583, 7.035, 14.291], [6.319, 9.605, 22.182], [8.072, 0.515, 21.698], [1.049, 0.473, 19.529], [7.988, 0.193, 19.238], [6.312, 4.357, 22.179], [9.797, 9.917, 20.072], [9.811, 2.924, 23.706], [2.814, 0.481, 23.647], [8.065, 7.02, 23.281], [2.812, 2.922, 23.705], [2.758, 6.9, 19.381], [0.987, 1.818, 18.014], [1.066, 8.49, 21.883], [9.81, 5.731, 23.649], [2.817, 9.606, 22.18], [8.083, 8.38, 18.354], [5.596, 2.598, 12.134], [5.432, 5.424, 14.887], [7.769, 6.518, 14.55], [5.837, 8.738, 16.018], [5.982, 8.192, 17.969], [1.227, 9.374, 18.029], [3.67, 2.784, 14.926], [7.743, 3.888, 14.652], [1.188, 5.083, 15.913], [9.498, 3.495, 14.285], [10.448, 5.23, 14.231], [8.014, 3.615, 19.408], [2.732, 8.533, 18.694], [2.921, 1.815, 13.49], [9.532, 8.907, 15.266], [3.429, 10.11, 14.635], [4.798, 10.332, 16.112], [5.196, 1.912, 15.462], [0.916, 10.488, 13.842], [4.055, 6.682, 12.877], [3.824, 2.826, 12.188]]}, "structure_after_r2SCAN": {"cell_angstrom": [10.5, 10.5, 29.0], "elements": "O O Si O O O O Si Si O O Si O O O Si O O Si Si Si O O Si O O O Si O O Si Si O O O O O Si Si O O O Si Si O O Si O O Si O O O O O O O O O Si O Si Si O O O O Si Si O O Si O Hf O Hf O Hf Hf O O Hf Hf O O O O Hf O O O O O O O Hf O Hf O Hf O Hf O O Hf O O Hf O O O Hf O Hf O O O O O Hf O O O Hf O O O O Hf Hf O Hf Hf Hf O O O Hf O O O O O Hf O O O O O Zr O Ga O Zr Ga O Zr Ga O O O Zr O O O Ga", "tags": "0111010001010011100100100000110011000100101011101110101000011010111101111122111211212222112221121111121221112222222211111211121212211212222112221111111111111111111111", "positions_angstrom": [[2.293, 9.936, 7.266], [6.693, 0.17, 10.677], [3.92, 6.794, 11.254], [2.962, 5.553, 10.776], [10.026, 10.475, 7.471], [7.826, 9.505, 12.845], [7.614, 9.796, 6.162], [3.198, 8.731, 6.671], [0.568, 2.601, 8.739], [3.642, 4.09, 13.483], [9.346, 1.275, 5.374], [2.857, 9.675, 10.406], [1.461, 1.271, 8.747], [9.196, 4.045, 5.506], [6.12, 4.323, 19.979], [6.515, 5.946, 9.836], [8.704, 8.843, 10.37], [6.15, 9.936, 8.318], [1.002, 10.329, 8.165], [6.56, 3.667, 11.56], [3.392, 6.002, 7.548], [3.493, 7.612, 7.824], [8.009, 3.017, 11.479], [0.441, 7.893, 5.871], [5.853, 1.203, 6.356], [0.282, 7.858, 7.513], [1.754, 5.787, 7.614], [6.083, 5.442, 6.813], [6.526, 4.96, 12.553], [4.128, 0.065, 9.798], [0.398, 6.431, 8.323], [9.341, 2.633, 6.295], [6.254, 4.377, 10.136], [3.326, 2.924, 10.437], [2.081, 8.043, 5.599], [0.166, 2.857, 7.197], [4.703, 9.292, 6.19], [2.874, 4.284, 9.749], [6.062, 10.117, 6.701], [10.09, 9.16, 5.29], [4.086, 9.308, 17.877], [6.029, 2.026, 8.817], [3.951, 5.613, 14.084], [9.2, 10.286, 6.066], [8.004, 6.355, 10.328], [1.362, 3.93, 9.259], [2.355, 0.182, 13.384], [9.614, 5.577, 7.727], [10.228, 2.696, 12.676], [6.832, 5.129, 14.139], [9.906, 2.422, 9.856], [6.267, 6.156, 8.256], [1.451, 9.514, 9.558], [4.55, 5.86, 6.346], [2.576, 10.36, 11.835], [10.116, 6.56, 5.359], [7.469, 5.895, 6.04], [5.995, 3.833, 6.817], [8.076, 2.392, 7.274], [5.678, 0.498, 9.446], [3.262, 8.168, 10.789], [9.087, 5.544, 6.151], [9.395, 2.25, 11.375], [3.85, 4.76, 8.517], [8.906, 1.352, 14.998], [9.699, 7.332, 12.266], [5.394, 6.812, 10.605], [9.25, 7.326, 10.714], [6.465, 2.39, 7.299], [9.168, 0.628, 11.624], [0.059, 6.792, 9.856], [7.995, 9.968, 11.313], [7.828, 5.298, 18.257], [9.473, 1.878, 16.91], [4.381, 0.399, 21.526], [7.873, 1.661, 23.105], [2.478, 3.322, 16.067], [0.885, 5.646, 19.428], [5.769, 2.341, 17.208], [6.119, 2.812, 23.534], [7.702, 2.885, 17.266], [9.358, 10.376, 13.87], [9.62, 4.246, 22.002], [2.623, 1.615, 19.677], [4.381, 5.649, 21.52], [9.626, 0.37, 23.479], [0.87, 0.404, 21.521], [4.375, 6.908, 23.102], [9.138, 10.414, 17.381], [9.6, 4.52, 19.942], [9.629, 8.062, 23.532], [7.877, 8.377, 21.719], [4.378, 8.376, 21.713], [6.047, 9.664, 19.794], [9.01, 1.792, 19.134], [4.374, 1.661, 23.105], [2.66, 4.367, 19.835], [4.532, 5.479, 19.26], [4.654, 6.546, 17.601], [8.077, 6.632, 19.565], [6.33, 0.305, 17.289], [0.871, 1.662, 23.104], [10.316, 3.33, 15.791], [0.87, 3.128, 21.712], [0.873, 6.912, 23.099], [2.599, 9.674, 19.907], [0.004, 6.787, 16.161], [2.548, 2.976, 18.147], [6.13, 0.371, 23.476], [4.373, 3.123, 21.71], [2.623, 5.619, 23.464], [9.626, 9.498, 22.005], [7.869, 5.654, 21.522], [2.622, 4.242, 22.0], [7.871, 3.127, 21.714], [0.865, 5.652, 21.519], [2.724, 5.944, 15.058], [3.907, 1.319, 17.547], [10.078, 7.092, 18.936], [9.803, 8.439, 17.258], [6.083, 6.948, 19.632], [2.624, 8.059, 23.53], [6.189, 1.768, 19.266], [4.408, 0.479, 19.38], [1.128, 4.568, 17.802], [6.124, 5.619, 23.478], [4.504, 3.797, 17.973], [6.124, 8.061, 23.535], [9.51, 6.967, 14.204], [6.129, 9.494, 22.008], [7.881, 0.404, 21.523], [0.859, 0.36, 19.357], [7.805, 0.103, 19.064], [6.122, 4.246, 22.004], [9.62, 9.791, 19.897], [9.621, 2.813, 23.532], [2.624, 0.37, 23.472], [7.875, 6.909, 23.106], [2.622, 2.81, 23.53], [2.571, 6.804, 19.212], [0.828, 1.71, 17.853], [0.876, 8.378, 21.708], [9.62, 5.62, 23.474], [2.627, 9.494, 22.005], [7.909, 8.278, 18.193], [5.564, 2.51, 12.042], [5.372, 5.342, 14.856], [7.689, 6.468, 14.432], [5.702, 8.634, 15.88], [5.809, 8.079, 17.825], [1.068, 9.281, 17.863], [3.578, 2.732, 14.82], [7.678, 3.832, 14.556], [1.083, 5.007, 15.78], [9.42, 3.437, 14.159], [10.372, 5.166, 14.084], [7.845, 3.517, 19.259], [2.57, 8.432, 18.513], [2.842, 1.773, 13.386], [9.45, 8.839, 15.158], [3.3, 10.031, 14.524], [4.684, 10.243, 15.966], [5.094, 1.834, 15.326], [0.815, 10.475, 13.741], [4.038, 6.671, 12.868], [3.798, 2.77, 12.113]]}, "run_times": ["melt and quench of 2 cells with the learned potential PET-MAD, 64 runs (166 atoms): 2,154 to 4,766 s each on 4 vCPUs (AMD EPYC, Intel Xeon).", "r²SCAN relaxation, 128 runs (166 atoms): 99 to 749 s each on 16 vCPUs (AMD EPYC, Intel Xeon).", "HSE06 single point, 4 runs (166 atoms): 464 to 892 s each on 16 vCPUs (AMD EPYC, Intel Xeon)."]}